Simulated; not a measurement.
{"title": "BH₃(g) + H* → BH₂* + H₂(g), at a surface Si atom on H-covered Si(001)-2×1, with one P atom just under the site", "sort": "exchange with a surface group", "process": "epitaxy on Si from the vapour, or its doping, pretreatment or contamination", "equation": "BH₃(g) + H* → BH₂* + H₂(g)", "surface": "H-covered Si(001)-2×1, with one P atom just under the site: rows of dimers, eight to a cell. Each dangling bond bears H. The site is a surface Si atom. In the equation, * marks a group on the surface.", "molecules": ["borane"], "series": [{"series": "exchange with a surface group, as a guest atom changes (reaction: BH₃(g) + H* → BH₂* + H₂(g); crystal: Si; face: (001)-2×1; cover of the other sites: H; at a surface Si atom)", "what_changes": "a guest atom", "here": "with one P atom just under the site"}, {"series": "exchange with a surface group, as the reaction changes (crystal: Si; face: (001)-2×1; cover of the other sites: H; a guest atom: with one P atom just under the site; at a surface Si atom)", "what_changes": "the reaction", "here": "BH₃(g) + H* → BH₂* + H₂(g)"}], "method": {"slab": "The slab has 7 atomic layers, and was built at the bulk's r²SCAN+rVV10 lattice constants. Its lowest two layers are held, as is the underside's ending of H. The top's reconstruction and cover were chosen, and weren't tested against others. For this record DFT relaxed all but the 64 held atoms of the slab's 160 (Si₁₁₁PH₄₈), in a periodic cell of 15.37 by 15.37 Å at 90° (2.36 nm²) that is 25 Å high.", "dft": "Plane-wave PAW DFT in our DFT code, with a cutoff of 510 eV (around which the plane waves fade out), the single k-point (0.25, 0.25), Gaussian smearing of 0.02 eV and a dipole correction. Each gas is one molecule in a box, at the same cutoff. Structures were converged on r²SCAN+rVV10's own forces, to 0.03 eV/Å unless a doubt says otherwise, by our optimiser, in which a learned potential only chooses the next point. Each energy is then a single point with a search for lower electronic states, magnetic ones included. The values in HSE06-D3(BJ), rev-vdW-DF2 and RPBE are such single points on r²SCAN+rVV10's structures, and not those methods' own minima or saddles. RPBE has no dispersion term, so can put a state that dispersion binds, as it does a large adsorbed molecule, far too high.", "search": "Paths were searched with the potential PET-MAD (PET-MAD-S 1.6, learned from r²SCAN without spin), with D3(BJ) added. From 1 choice of reacting atoms it relaxed 312 poses with the bonds half made, tried to climb from 30 of them to saddles, and drove the bonds from 78 other starts, and found 3 paths, repeats included. 2 of the lowest paths were then tried in DFT. The record gives one that runs downhill from the gas if there is one, and otherwise the lowest, preferring those without side reactions. Each saddle has a negative curvature in DFT, and was followed down on both sides. A lower path, or another reaction altogether, may exist. Any barrier between the gas and the path's start wasn't searched for in DFT.", "zero_point_terms": "They are harmonic, from the vibrations of 10 atoms at and around the reacting bonds, with all the others held. Each is for r²SCAN+rVV10's own states, and needn't suit a method whose value is between others.", "warnings": "The optimiser's points go through the program's interface for dynamics, which can warn of a trajectory's energy whenever the search jumps to an unrelated structure. A real change of electronic state at a given structure shows against its single point, and is then listed as a doubt."}, "known_errors": ["This sort of step hasn't been checked against measurements. Where 17 of our saddles' energies from the gas were set against experiments, mostly for small molecules on silicon and metals, r²SCAN+rVV10 was off by 0.38 eV on average (70% of their mean size), and too low in 16. On the same structures the error was 0.30 eV (55%) in rev-vdW-DF2, 0.28 eV (51%) in RPBE.", "In 94 random steps of this kind, a second search with two to four times the tries found a path more than 0.1 eV lower, or one with no barrier, in 6, where barriers averaged 1.0 eV. Six slower ones hadn't ended, and neither search can find a mechanism that wasn't among its routes.", "On our structures, mostly of non-metals, VASP's single points repeated 133 of r²SCAN+rVV10's barriers to 0.008 eV on average (1% of their mean size), and 159 reaction energies to 0.012 eV (1%). A finer k-mesh moved such values by under 0.01 eV on average (under 1%), and by 0.17 eV at most.", "Energies are electronic ones, extrapolated to no smearing, with no zero-point, thermal or entropy terms and no spin–orbit coupling. They hold for this slab and coverage, and the slab's size wasn't varied for this case."], "doubts": ["Some of these results are doubtful; see the notes after them."], "reacting_bonds": {"site_and_mechanism": "the two bonds swap partners", "bonds_to_form": ["B161–Si11", "H162–H159"], "bonds_to_break": ["B161–H162", "Si11–H159"]}, "outcome": "One saddle was found on the path.", "values": [{"quantity": "barrier, for a later part of the step", "definition": "The energy of the saddle less that of the adsorbed complex. The path itself starts 0.31 eV above the latter, and no barrier between those two was calculated.", "eV": {"r²SCAN+rVV10": 0.74, "HSE06-D3(BJ)": 0.83, "rev-vdW-DF2": 0.63, "RPBE": 0.52}, "agreement": "The slab's 3 methods with dispersion span 0.20 eV, or 27% of r²SCAN+rVV10's value.", "zero_point_term_to_add_eV": {"r²SCAN+rVV10": -0.16}}, {"quantity": "saddle's energy from the gas, for a later part of the step", "definition": "The energy of the saddle less that of the reactants apart. It's negative where the saddle lies below the gas's level.", "eV": {"r²SCAN+rVV10": -0.14, "HSE06-D3(BJ)": -0.13, "rev-vdW-DF2": -0.21, "RPBE": 0.08}, "agreement": "The slab's 3 methods with dispersion agree on the sign, and span 0.08 eV, or 57% of r²SCAN+rVV10's value. RPBE, without dispersion, has the opposite sign to r²SCAN+rVV10.", "zero_point_term_to_add_eV": {"r²SCAN+rVV10": -0.03}}, {"quantity": "reverse barrier, for a part of the step", "definition": "The energy of the saddle less that of the path's end.", "eV": {"r²SCAN+rVV10": 0.15, "HSE06-D3(BJ)": 0.1, "rev-vdW-DF2": 0.14, "RPBE": 0.23}, "agreement": "The slab's 3 methods with dispersion span 0.05 eV, or 33% of r²SCAN+rVV10's value.", "zero_point_term_to_add_eV": {"r²SCAN+rVV10": 0.04}}, {"quantity": "adsorption energy", "definition": "The energy of the adsorbed complex less that of the reactants apart. It's negative where the gas binds. In that state Si11–B161 formed already, though none of the step's bonds has parted. Only places near the reacting sites were searched.", "eV": {"r²SCAN+rVV10": -0.88, "HSE06-D3(BJ)": -0.96, "rev-vdW-DF2": -0.83, "RPBE": -0.43}, "agreement": "The slab's 3 methods with dispersion agree on the sign, and span 0.13 eV, or 15% of r²SCAN+rVV10's value. RPBE, without dispersion, has the same sign as r²SCAN+rVV10.", "zero_point_term_to_add_eV": {"r²SCAN+rVV10": 0.13}}, {"quantity": "reaction energy", "definition": "The energy of the products apart less that of the reactants apart. It's negative where the step releases energy. The surface after was relaxed from this path's end, and may not be in its lowest form.", "eV": {"r²SCAN+rVV10": -0.27, "HSE06-D3(BJ)": -0.18, "rev-vdW-DF2": -0.32, "RPBE": -0.26}, "agreement": "The slab's 3 methods with dispersion agree on the sign, and span 0.14 eV, or 52% of r²SCAN+rVV10's value. RPBE, without dispersion, has the same sign as r²SCAN+rVV10.", "zero_point_term_to_add_eV": {"r²SCAN+rVV10": -0.13}}, {"quantity": "reaction energy before anything leaves", "definition": "The energy of the path's end less that of the reactants apart.", "eV": {"r²SCAN+rVV10": -0.29, "HSE06-D3(BJ)": -0.23, "rev-vdW-DF2": -0.35, "RPBE": -0.15}, "agreement": "The slab's 3 methods with dispersion agree on the sign, and span 0.12 eV, or 41% of r²SCAN+rVV10's value. RPBE, without dispersion, has the same sign as r²SCAN+rVV10.", "zero_point_term_to_add_eV": {"r²SCAN+rVV10": -0.07}}, {"quantity": "desorption energy of what leaves", "definition": "The energy of the products apart less that of the path's end. It includes the surface's relaxation afterwards, and no barrier to it was searched for.", "eV": {"r²SCAN+rVV10": 0.02, "HSE06-D3(BJ)": 0.05, "rev-vdW-DF2": 0.02, "RPBE": -0.11}, "agreement": "The slab's 3 methods with dispersion agree on the sign, and span 0.03 eV.", "zero_point_term_to_add_eV": {"r²SCAN+rVV10": -0.06}}], "notes": ["No rate is given, since the barrier or the vibrations that were calculated don't support one.", "HSE06-D3(BJ)'s values are less sure, since the program warned of the surface before the step, the saddle and the adsorbed complex (gap may close)."], "states": {"about": "All of these are r²SCAN+rVV10's, unless a key names another method. An atom's number is its place in the cell, and a bonded neighbour is any atom within about 1.3 times the sum of the covalent radii, which at a saddle can be a mere contact. Energies count from the surface before the step, with any arriving gas far away. An imaginary wavenumber is from DFT's curvature along a direction that the optimiser's model gave, so its size is a lower limit. Stiff vibrations are the harmonic ones above 1300 cm⁻¹, of the atoms around the reacting bonds alone. Bader's charges are left out where their basins were doubtful, and on a slab with covalent bonds between like atoms, where their signs can mislead. Löwdin's are on another scale, and are too positive by the electrons that their orbitals miss, as their mean shows. Atoms' moments are Hirshfeld's. A slab's gap and edges are those of the whole thin slab at its k-points, surface states and underside included, so they aren't the material's own. Those points omit Γ, so they can overstate even the slab's gap, and serve only to compare states. Where a molecule has no bound empty level, its LUMO is a state of its box. The dipole is the whole cell's, and is positive where its positive end is on top.", "in_order": [{"state": "the surface before the step", "is": "a minimum", "lengths_Å": {"Si11–H159": 1.49}, "stiff_vibrations_per_cm": [2153, 2162], "bonded_neighbours_Å": {"Si11": "H159 1.49, P23 2.32, Si27 2.33, Si12 2.39", "H159": "Si11 1.49"}, "loewdin_charges_e": {"Si11": 0.22, "H159": -0.05, "mean of all atoms": 0.04}, "moments_muB": {"cell": 1.0}, "gap_eV": {"r²SCAN+rVV10": 0.14, "HSE06-D3(BJ)": 0.3}, "band_edges_from_the_vacuum_eV": {"r²SCAN+rVV10": {"highest_filled": -3.57, "lowest_empty": -3.43}, "HSE06-D3(BJ)": {"highest_filled": -3.53, "lowest_empty": -3.23}}, "dipole_e_Å": 0.26}, {"state": "the arriving gas", "is": "a molecule of BH₃", "lengths_Å": {"B161–H162": 1.19}, "stiff_vibrations_per_cm": [2560, 2691, 2692], "bonded_neighbours_Å": {"B161": "H163 1.19, H164 1.19, H162 1.19", "H162": "B161 1.19"}, "loewdin_charges_e": {"B161": 0.02, "H162": 0.06, "mean of all atoms": 0.05}, "homo_lumo_gap_eV": {"r²SCAN+rVV10": 6.27, "HSE06-D3(BJ)": 7.17}}, {"state": "the adsorbed complex", "is": "a minimum off the path, the lowest that was found with the gas whole, which may lie at another site", "energy_eV": -0.88, "lengths_Å": {"B161–H162": 1.2, "B161–H159": 1.31, "B161–Si11": 2.24}, "stiff_vibrations_per_cm": [1550, 1915, 2147, 2421, 2532, 2613], "bonded_neighbours_Å": {"Si11": "H159 1.64, B161 2.24, P23 2.30, Si27 2.31, Si12 2.41", "H159": "B161 1.31, Si11 1.64", "B161": "H164 1.20, H162 1.20, H163 1.22, H159 1.31, Si11 2.24", "H162": "B161 1.20"}, "loewdin_charges_e": {"Si11": 0.44, "H159": 0.11, "B161": -0.5, "H162": 0.08, "mean of all atoms": 0.04}, "moments_muB": {"cell": 1.0}, "gap_eV": {"r²SCAN+rVV10": 0.17, "HSE06-D3(BJ)": 0.35}, "dipole_e_Å": 0.1, "other_bonds_since_the_reactants": "H159–B161 formed"}, {"state": "the path's start", "is": "a minimum", "energy_eV": -0.57, "lengths_Å": {"B161–Si11": 2.04, "H162–H159": 0.92, "B161–H162": 1.31, "Si11–H159": 2.23}, "other_bonds_since_the_reactants": "H159–B161 formed"}, {"state": "the saddle", "is": "a saddle", "energy_eV": -0.14, "lengths_Å": {"B161–Si11": 1.99, "H162–H159": 0.76, "B161–H162": 2.01, "Si11–H159": 3.02}, "angles_deg": {"H162–B161–Si11": 104, "H159–Si11–B161": 40, "B161–H162–H159": 76, "Si11–H159–H162": 93}, "imaginary_wavenumber_per_cm": 434, "stiff_vibrations_per_cm": [2157, 2560, 2644, 4162], "bonded_neighbours_Å": {"Si11": "B161 1.99, Si27 2.34, Si12 2.38, P23 2.42", "H159": "H162 0.76", "B161": "H164 1.19, H163 1.20, Si11 1.99", "H162": "H159 0.76"}, "loewdin_charges_e": {"Si11": 0.21, "H159": 0.09, "B161": -0.3, "H162": 0.1, "mean of all atoms": 0.04}, "moments_muB": {"cell": 1.0, "Si11": 0.14}, "gap_eV": {"r²SCAN+rVV10": 0.21, "HSE06-D3(BJ)": 0.37}, "dipole_e_Å": 0.17}, {"state": "the path's end", "is": "a minimum", "energy_eV": -0.29, "lengths_Å": {"B161–Si11": 1.95, "H162–H159": 0.74, "B161–H162": 3.01, "Si11–H159": 3.9}, "stiff_vibrations_per_cm": [2164, 2537, 2632, 4385], "bonded_neighbours_Å": {"Si11": "B161 1.95, Si27 2.36, Si12 2.39, P23 2.49", "H159": "H162 0.74", "B161": "H164 1.20, H163 1.20, Si11 1.95", "H162": "H159 0.74"}, "loewdin_charges_e": {"Si11": 0.24, "H159": 0.03, "B161": -0.4, "H162": 0.03, "mean of all atoms": 0.04}, "moments_muB": {"cell": 1.0, "B161": 0.32, "Si11": 0.21}, "gap_eV": {"r²SCAN+rVV10": 0.52, "HSE06-D3(BJ)": 0.74}, "dipole_e_Å": -0.13}, {"state": "the surface after the step", "is": "a minimum", "lengths_Å": {"B161–Si11": 1.94}, "stiff_vibrations_per_cm": [2164, 2538, 2632], "bonded_neighbours_Å": {"Si11": "B161 1.94, Si27 2.36, Si12 2.40, P23 2.48", "B161": "H164 1.20, H163 1.20, Si11 1.94"}, "loewdin_charges_e": {"Si11": 0.25, "B161": -0.42, "mean of all atoms": 0.04}, "moments_muB": {"cell": 1.0, "B161": 0.35, "Si11": 0.2}, "gap_eV": {"r²SCAN+rVV10": 0.5, "HSE06-D3(BJ)": 0.72}, "band_edges_from_the_vacuum_eV": {"r²SCAN+rVV10": {"highest_filled": -4.21, "lowest_empty": -3.71}, "HSE06-D3(BJ)": {"highest_filled": -4.22, "lowest_empty": -3.5}}, "dipole_e_Å": -0.16}, {"state": "the leaving gas", "is": "a molecule of H₂", "lengths_Å": {"H162–H159": 0.74}, "stiff_vibrations_per_cm": [4427], "bonded_neighbours_Å": {"H159": "H162 0.74", "H162": "H159 0.74"}, "loewdin_charges_e": {"H159": 0.04, "H162": 0.04, "mean of all atoms": 0.04}, "homo_lumo_gap_eV": {"r²SCAN+rVV10": 10.91, "HSE06-D3(BJ)": 11.49}}]}, "structures": {"about": "Positions in Å of the reacting groups and the atoms that hold them, with the vacuum along +z. The slab is periodic in its plane, so two bonded atoms may be printed a cell apart. The minima and saddles are r²SCAN+rVV10's.", "the path's start": "Si11 8.37 7.67 14.89; Si12 10.77 7.69 14.94; P23 7.84 5.77 13.65; Si27 7.79 9.61 13.72; H159 6.57 7.49 16.20; B161 7.71 7.47 16.81; H162 6.43 7.46 17.11; H163 7.98 8.49 17.36; H164 8.00 6.40 17.25", "the saddle": "Si11 8.41 7.74 15.02; Si12 10.79 7.70 14.98; P23 7.83 5.78 13.71; Si27 7.80 9.60 13.76; H159 6.40 6.05 16.52; B161 7.65 7.55 16.85; H162 5.89 6.61 16.55; H163 6.89 8.37 17.28; H164 8.12 6.76 17.62", "the path's end": "Si11 8.41 7.77 15.15; Si12 10.80 7.69 15.00; P23 7.83 5.82 13.71; Si27 7.80 9.58 13.78; H159 5.89 5.38 16.94; B161 7.72 7.79 16.97; H162 5.37 5.91 16.93; H163 6.70 8.37 17.19; H164 8.29 7.19 17.84"}, "notes_on_the_results": {"doubts": ["At the path's start Si11–H159 parted already. No saddle was located for that, and one may lie higher.", "DFT gives the path's end an imaginary vibration, of 204i cm⁻¹, so it may be no true minimum."]}, "run_times": ["relaxations with the learned potential PET-MAD and D3(BJ) (160 atoms): 26 s on 8 vCPUs (AMD EPYC).", "search for the step's paths with the learned potential PET-MAD and D3(BJ), 2 runs (164 atoms): 4,852 to 17,681 s each on 16 vCPUs (AMD EPYC, Intel Xeon).", "search for the lowest product with the learned potential PET-MAD and D3(BJ) (164 atoms): 377 s on 16 vCPUs (AMD EPYC).", "r²SCAN+rVV10 relaxation in our DFT code, with the learned potential PET-MAD choosing the steps, 6 runs (160 to 164 atoms): 175 to 629 s each on 16 vCPUs (AMD EPYC, Intel Xeon).", "r²SCAN+rVV10 single point in our DFT code, with a search for lower electronic states, 9 runs (160 to 164 atoms): 126 to 557 s each on 16 vCPUs (AMD EPYC).", "r²SCAN+rVV10 relaxation of a molecule in our DFT code, with the learned potential PET-MAD choosing the steps, 3 runs (2 to 4 atoms): 16 to 18 s each on 8 vCPUs (AMD EPYC, Intel Xeon).", "r²SCAN+rVV10 single point of a molecule in our DFT code, with a search for lower electronic states, 3 runs (2 to 4 atoms): 20 to 25 s each on 8 vCPUs (AMD EPYC).", "rev-vdW-DF2 single point of a molecule in our DFT code, with a search for lower electronic states, 3 runs (2 to 4 atoms): 9 to 19 s each on 8 vCPUs (AMD EPYC, Intel Xeon).", "RPBE single point of a molecule in our DFT code, with a search for lower electronic states, 3 runs (2 to 4 atoms): 6 to 14 s each on 8 vCPUs (AMD EPYC, Intel Xeon).", "HSE06-D3(BJ) single point of a molecule in our DFT code, with a search for lower electronic states, 3 runs (2 to 4 atoms): 12 to 19 s each on 8 vCPUs (AMD EPYC, Intel Xeon).", "rev-vdW-DF2 single point in our DFT code, with a search for lower electronic states, 2 runs (160 to 162 atoms): 128 to 229 s each on 16 vCPUs (AMD EPYC).", "RPBE single point in our DFT code, with a search for lower electronic states, 2 runs (160 to 162 atoms): 89 to 194 s each on 16 vCPUs (AMD EPYC).", "HSE06-D3(BJ) single point in our DFT code, with a search for lower electronic states, 2 runs (160 to 162 atoms): 20 to 23 s each on one H200.", "r²SCAN+rVV10 force constants by finite differences in our DFT code, 6 runs (160 to 164 atoms): 985 to 2,193 s each on 16 vCPUs (AMD EPYC, Intel Xeon).", "r²SCAN+rVV10 force constants by finite differences in our DFT code, 3 runs (2 to 4 atoms): 30 to 39 s each on 8 vCPUs (AMD EPYC, Intel Xeon).", "r²SCAN+rVV10 search for saddles and their ends in our DFT code, with the learned potential PET-MAD choosing the steps (164 atoms): 3,496 s on 16 vCPUs (AMD EPYC).", "rev-vdW-DF2 single points on 4 structures in our DFT code, with a search for lower electronic states (164 atoms): 945 s on 16 vCPUs (AMD EPYC).", "RPBE single points on 4 structures in our DFT code, with a search for lower electronic states (164 atoms): 659 s on 16 vCPUs (AMD EPYC).", "HSE06-D3(BJ) single points on 4 structures in our DFT code, with a search for lower electronic states (164 atoms): 84 s on one H200."]}